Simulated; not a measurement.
{"formula": "Ca8Au2Bi", "space_group": "C2/m", "property": "plasma frequency and Fermi velocity", "method": {"name": "r²SCAN", "program": "The DFT code and BoltzTraP2 26.3.1", "known_error": "In our tests on 28 metals, its plasma frequencies missed the measured ones by 13% in the median and were mostly too high, most of all in the magnets Fe and FeSn, at 1.7 and 2.6 times the measured."}, "notes": ["BoltzTraP2 interpolated the bands from 1373 irreducible k-points. The sums over the Fermi surface are at 300 K, without spin–orbit coupling. The plasma frequency is Drude's, unscreened. All electrons are taken to have one mean free path λ, which isn't calculated. Correlations that make electrons heavier are left out."], "values": {"plasma_frequency_eV": 2.26, "rms_fermi_velocity_1e5_m_per_s": 3.45, "resistivity_times_mean_free_path_1e-16_ohm_m2": 35.2, "lowest_plasma_frequency_eV": 1.99, "highest_plasma_frequency_eV": 2.44, "resistivity_times_mean_free_path_along_best_axis_1e-16_ohm_m2": 30.2, "resistivity_times_mean_free_path_along_worst_axis_1e-16_ohm_m2": 43.6}, "structure": {"cell": {"a": 9.381, "b": 13.939, "c": 5.661, "beta": 103.96}, "sites": [["Ca", "4g", 0, 0.2421, 0], ["Ca", "4i", 0.3826, 0, 0.2009], ["Ca", "8j", 0.1998, 0.1336, 0.5882], ["Au", "4h", 0, 0.3143, 0.5], ["Bi", "2a", 0, 0, 0]], "relaxed_in": "r²SCAN", "starting_structure": "a calculated one from the Alexandria database"}, "ground_state": {"method": "r²SCAN", "program": "dft", "energy_above_hull_meV_per_atom": 88, "magnetic_order": "none"}, "notes_on_the_results": {"notes": ["The plasma frequency is 2.44 eV along b, 2.34 at 5° from [10−1] and 1.99 at 23° from [101], with a root mean square of 2.26. On their own k-mesh, these sums have 0.54 states per eV and atom at the Fermi level.", "The resistivity times λ is 30.2 × 10⁻¹⁶ Ω m² along b, 34.3 along [10−1] and 43.6 at 26° from the normal to the ab plane, with a harmonic mean of 35.2."]}, "run_times": {"this_property": ["r²SCAN single point with band energies, 7 runs (11 atoms, 144 k-points): from 15 s (bands at 191 k-points) to 53 s (bands at 1,373 k-points) on 16 vCPUs, summing to 3.4 min.", "BoltzTraP2, band interpolation and Boltzmann transport, 4 runs (11 atoms, 7 bands): from 3 s (69 irreducible k-points) to 13 s (1,373 irreducible k-points) on 4 vCPUs (AMD EPYC), summing to 23 s.", "Together these used 56 vCPU-minutes."]}}